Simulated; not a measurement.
{"formula": "Zr3RuCu2", "space_group": "P4/mmm", "property": "Bader charges", "method": {"name": "r²SCAN, with Bader's analysis of the density", "program": "our DFT code", "known_error": "In our tests on over 100 crystals, our DFT code's and VASP's mean charges of an element differed by 0.01 e in the median, and by about 0.3 e at most, in perchlorates, where our DFT code's match a calculation with all the electrons."}, "notes": ["Sites are numbered by element in the order of the structure's list, and are given only where an element's atoms differ by 0.05 e or more.", "A Bader charge is not an oxidation state: in a salt it's usually smaller, and in an alloy it also counts how the atoms share the space.", "Our own script averages the atoms' charges, and gives any maximum of the density on a bond between two like atoms of a non-metal or metalloid to those atoms.", "Electrons between the atoms, as in an electride, count as an atom's unless the density has a maximum there.", "The remaining notes are on the crystal's structure and ground state.", "r²SCAN can give a metal moments that are too large, or that the real one lacks, and can choose the wrong order."], "caution": "The crystal's structure or ground state is in some doubt; see the notes after the results.", "values": {"mean_charges_e": {"Zr": 1.37, "Ru": -1.63, "Cu": -1.24}, "charges_of_unlike_sites_e": {"Zr1": 1.23, "Zr2": 1.44}, "mean_basin_volumes_Å3": {"Zr": 14.8, "Ru": 22.2, "Cu": 18.7}}, "structure": {"cell": {"a": 3.27, "c": 9.728}, "sites": [["Zr", "1a", 0, 0, 0], ["Zr", "2g", 0, 0, 0.3333], ["Ru", "1d", 0.5, 0.5, 0.5], ["Cu", "2h", 0.5, 0.5, 0.1727]], "relaxed_in": "r²SCAN", "starting_structure": "a calculated one from the Alexandria database"}, "ground_state": {"method": "r²SCAN", "program": "our DFT code", "energy_above_hull_meV_per_atom": 47, "magnetic_order": "ferromagnetic", "kind_of_order_is_decided_in_this_method": false}, "notes_on_the_results": {"notes": ["The remaining notes are on the crystal's structure and ground state.", "The magnetic order is undecided, since the lowest states are too close to rank with confidence."]}, "run_times": {"this_property": ["Our DFT code, r²SCAN single point with Bader charges (6 atoms, 968 k-points, spin-polarised): 91 s on 4 vCPUs (Intel Xeon)."]}}